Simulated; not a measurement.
{"material": "amorphous SiO₂/largely crystalline HfO₂ with an oxide layer of 75% Ga and 25% Ti", "family": "dipole layers between amorphous silica and largely crystalline hafnia", "design": {"dopant": "Ga", "codopant": "Ti", "share": 25}, "added_cations_1e14_per_cm2": {"Ga": 5.44, "Ti": 1.81}, "method": "Learned potentials made this structure. NEP89 quenched the two films, and PET-MAD relaxed them, and then, with every mass set to 25 u, melted the middle of the stack at 5000 K, held it at 3200 K for 4.5 ps, cooled it to 1400 K in 9 ps and then to 100 K, and relaxed it. r²SCAN at 500 eV (PAW, Γ point, dipole correction) then relaxed it for up to 12 steps, towards 0.12 eV/Å. Atoms tagged 0 stayed where the potentials put them, and those tagged 2 moved as one body. The undoped stacks' and crystalline oxides' values were calculated beforehand in the DFT code, with the same PAW files. A threshold shift is the vacuum step of a blank, which is the same stack with a layer of HfO₂, less this stack's.", "check_against_measurements": "This method missed its check: for six elements, differences between mean shifts were 0.32 V off, where 0.25 was allowed and predicting no change gives 0.44. That supports a large change's direction, and not its size. The other quantities are unchecked. No measured shift was compared for Ga. Measured with Ti alone, in other stacks: about +0.25 V for 1 nm of its oxide (Maeng et al., Applied Physics Letters 96, 082905, 2010).", "limits": "There is no silicon channel, gate metal or fixed charge, and the layer was put at the interface by hand. The potentials have no explicit long-range electrostatics. PET-MAD's energies favour large dipoles more than r²SCAN's do, so it probably exaggerates differences between layers. The slab's free faces can set its gap. The melt's height is fixed by an assumed volume for each oxide, which the added thickness mostly repeats.", "note": "This is one small glass. Its step scatters from glass to glass by 0.6 to 1.2 V, depending on the layer, so only the mean of many is a prediction. A state's shares are as the DFT code divides it among the atoms, and another division would give other shares.", "zero_of_the_shifts": "The blank only adds HfO₂ to HfO₂, which should shift nothing, yet its vacuum step lies 0.26 ± 0.05 V from that of the stack with no layer, for an unknown cause. So the zero of these shifts is unsure by about that much, and those from the blank were mostly more negative than the measured ones.", "threshold_shift_of_all_cells_V": {"mean": 0.077, "standard_error": 0.066, "cells": 128, "mean_from_the_stack_with_no_layer": 0.342}, "r2SCAN": {"vacuum_step_hafnia_less_silica_eV": -2.485, "slab_gap_eV": 3.035, "highest_filled_state_shares": {"Si": 0.04, "O": 0.95, "Hf": 0.0, "Ga": 0.0, "Ti": 0.0}, "lowest_empty_state_shares": {"Si": 0.0, "O": 0.21, "Hf": 0.07, "Ga": 0.01, "Ti": 0.72}, "threshold_shift_V": 0.69, "largest_force_left_eV_per_angstrom": 0.086, "dopants": {"Ga": {"effective_coordination_number": 3.96, "oxygen_bond_angstrom": 1.856, "share_of_its_oxygens_on_Si": 0.36, "share_of_its_oxygens_on_Hf": 0.82}, "Ti": {"effective_coordination_number": 4.84, "oxygen_bond_angstrom": 1.914, "share_of_its_oxygens_on_Si": 0.09, "share_of_its_oxygens_on_Hf": 1.0}}, "Si_O_Si_bridges": 41, "oxygens_on_one_Si": 14, "O_O_bonds": 0}, "structure_from_the_learned_potentials": {"cell_angstrom": [10.5, 10.5, 28.0], "elements": "Si O O Si O O Si O O O O O O O O O O O Si Si O Si O O O O Si Si O O Si O O Si Si O Si O Si Si O O O O Si Si O O O O O O O Si Si O O O Si Si Si O O Si O O O Si O O O Si O O O O Hf O O O O Hf O O O O Hf O O O O O O Hf O Hf O O Hf O O O O Hf Hf Hf Hf Hf O Hf Hf Hf Hf O Hf Hf Hf O Hf O O O O Hf O Hf O O O O O O O O O O Hf O O Hf O Hf O O O Ga O O O O O O Ga Ga Ti O O O O O Ga O Ti Ga Ga", "tags": "001001101000110110010000100110111011001001111000011011011100100101110101111211211112112222121222212212221121211121221122111221112212122211222112111111111111111111111", "positions_angstrom": [[9.808, 4.388, 5.801], [6.827, 3.411, 7.595], [8.727, 5.646, 11.736], [0.954, 9.727, 6.249], [6.502, 7.398, 5.253], [5.062, 6.779, 9.545], [3.04, 4.54, 9.038], [2.878, 5.903, 8.157], [8.539, 7.456, 9.635], [0.759, 0.532, 5.263], [5.803, 4.938, 5.805], [9.678, 7.114, 7.256], [5.666, 6.158, 12.01], [3.614, 1.737, 11.172], [9.866, 4.404, 7.416], [3.158, 8.398, 9.026], [2.182, 9.996, 10.882], [4.779, 7.23, 7.09], [6.358, 0.833, 6.237], [6.371, 3.415, 14.29], [8.28, 4.0, 5.407], [10.03, 7.358, 5.693], [0.396, 3.266, 5.308], [7.738, 0.859, 7.135], [6.144, 4.427, 10.052], [0.888, 8.255, 5.567], [6.811, 3.658, 5.998], [9.475, 6.641, 10.73], [9.854, 6.723, 14.297], [4.859, 0.7, 6.953], [10.495, 4.363, 8.922], [4.768, 9.976, 10.388], [5.99, 1.053, 12.011], [3.263, 0.778, 7.387], [5.809, 3.344, 8.877], [3.599, 4.925, 10.544], [3.914, 7.117, 8.433], [10.159, 9.804, 7.271], [5.069, 1.061, 10.723], [6.037, 6.415, 6.448], [4.265, 3.652, 8.414], [4.543, 8.911, 18.075], [5.813, 1.85, 9.513], [1.567, 3.886, 8.954], [3.439, 9.027, 10.498], [0.844, 1.93, 6.113], [7.196, 6.24, 7.606], [6.655, 10.052, 5.256], [10.175, 5.834, 5.127], [0.932, 1.717, 10.516], [10.456, 5.774, 9.756], [2.39, 1.992, 6.676], [10.214, 7.72, 11.78], [2.355, 1.038, 10.412], [7.415, 8.677, 5.65], [1.145, 3.118, 16.829], [9.579, 3.301, 9.723], [2.991, 0.988, 8.927], [9.21, 0.554, 7.782], [8.287, 7.394, 8.025], [9.824, 1.841, 10.373], [6.299, 2.237, 5.392], [8.869, 8.301, 5.005], [10.37, 8.006, 13.37], [10.222, 1.77, 7.313], [7.726, 3.637, 13.418], [1.476, 0.371, 16.91], [5.123, 5.576, 10.62], [7.6, 8.695, 7.292], [9.176, 0.681, 9.406], [2.43, 9.941, 6.917], [5.884, 7.072, 13.334], [2.285, 5.141, 14.874], [4.367, 3.582, 16.601], [8.769, 2.96, 18.1], [6.149, 8.848, 22.983], [6.47, 9.161, 17.589], [7.514, 0.551, 17.149], [2.651, 8.85, 22.985], [5.864, 2.283, 18.461], [1.974, 7.727, 18.737], [8.076, 1.38, 18.893], [0.722, 1.429, 13.824], [4.395, 6.445, 20.981], [2.942, 5.231, 19.336], [9.61, 0.835, 15.625], [4.394, 2.447, 22.557], [9.647, 6.409, 22.942], [0.897, 9.169, 21.172], [2.647, 3.596, 22.995], [9.649, 0.06, 19.172], [6.145, 1.154, 22.928], [3.616, 10.044, 13.92], [2.648, 10.284, 21.452], [0.89, 1.199, 20.972], [6.149, 10.285, 21.455], [4.393, 1.194, 20.971], [6.916, 7.591, 18.692], [9.648, 10.289, 21.458], [9.649, 8.852, 22.99], [4.01, 0.936, 16.936], [4.398, 9.167, 21.166], [7.898, 1.198, 20.976], [4.399, 7.701, 22.562], [5.771, 1.7, 16.436], [4.473, 4.017, 18.548], [0.895, 2.447, 22.562], [9.326, 2.066, 13.779], [6.142, 3.596, 22.985], [0.764, 9.507, 18.345], [9.596, 7.289, 16.463], [0.897, 10.363, 14.982], [7.9, 7.701, 22.562], [6.226, 5.019, 19.309], [6.146, 5.036, 21.461], [2.646, 5.036, 21.467], [3.849, 7.167, 18.929], [4.392, 6.059, 17.385], [0.898, 7.703, 22.567], [9.645, 1.156, 22.932], [9.632, 9.317, 14.06], [2.519, 10.267, 19.343], [5.5, 2.029, 14.421], [9.647, 5.039, 21.468], [7.901, 6.447, 20.98], [4.28, 0.612, 18.927], [7.966, 8.522, 16.292], [6.275, 10.392, 19.299], [7.898, 3.921, 21.175], [7.901, 9.17, 21.169], [5.263, 4.534, 14.127], [2.648, 6.408, 22.938], [3.221, 2.431, 18.871], [2.643, 1.154, 22.923], [0.896, 3.922, 21.18], [6.15, 6.405, 22.932], [5.551, 10.489, 13.608], [9.572, 5.346, 19.412], [4.393, 3.918, 21.17], [7.896, 2.45, 22.562], [9.645, 3.598, 22.994], [4.075, 5.346, 15.458], [7.023, 3.32, 15.845], [0.893, 6.45, 20.984], [8.223, 5.737, 17.123], [8.475, 5.459, 13.504], [6.121, 8.651, 13.077], [1.398, 8.475, 13.809], [9.672, 4.028, 15.053], [7.113, 6.461, 14.193], [0.501, 5.909, 17.031], [0.365, 8.838, 16.399], [3.218, 8.346, 13.382], [0.889, 4.539, 15.824], [7.792, 6.05, 18.969], [9.877, 7.828, 18.467], [6.045, 10.166, 15.639], [4.428, 7.08, 14.235], [7.726, 0.749, 13.972], [3.493, 7.916, 11.658], [0.576, 6.39, 18.934], [9.239, 1.811, 11.863], [8.243, 10.191, 15.332], [2.37, 1.972, 17.252], [8.597, 3.975, 16.636]]}, "structure_after_r2SCAN": {"cell_angstrom": [10.5, 10.5, 28.0], "elements": "Si O O Si O O Si O O O O O O O O O O O Si Si O Si O O O O Si Si O O Si O O Si Si O Si O Si Si O O O O Si Si O O O O O O O Si Si O O O Si Si Si O O Si O O O Si O O O Si O O O O Hf O O O O Hf O O O O Hf O O O O O O Hf O Hf O O Hf O O O O Hf Hf Hf Hf Hf O Hf Hf Hf Hf O Hf Hf Hf O Hf O O O O Hf O Hf O O O O O O O O O O Hf O O Hf O Hf O O O Ga O O O O O O Ga Ga Ti O O O O O Ga O Ti Ga Ga", "tags": "001001101000110110010000100110111011001001111000011011011100100101110101111211211112112222121222212212221121211121221122111221112212122211222112111111111111111111111", "positions_angstrom": [[9.808, 4.388, 5.801], [6.827, 3.411, 7.595], [8.538, 5.543, 11.559], [0.954, 9.727, 6.249], [6.502, 7.398, 5.253], [5.037, 6.719, 9.559], [3.015, 4.518, 9.003], [2.878, 5.903, 8.157], [8.542, 7.453, 9.626], [0.759, 0.532, 5.263], [5.803, 4.938, 5.805], [9.678, 7.114, 7.256], [5.579, 5.944, 12.031], [3.638, 1.673, 11.201], [9.866, 4.404, 7.416], [3.17, 8.402, 9.02], [2.177, 9.958, 10.894], [4.779, 7.23, 7.09], [6.358, 0.833, 6.237], [6.464, 3.089, 14.329], [8.28, 4.0, 5.407], [10.03, 7.358, 5.693], [0.396, 3.266, 5.308], [7.738, 0.859, 7.135], [6.124, 4.355, 10.051], [0.888, 8.255, 5.567], [6.811, 3.658, 5.998], [9.421, 6.533, 10.662], [9.823, 6.274, 14.211], [4.859, 0.7, 6.953], [10.491, 4.296, 8.901], [4.759, 9.901, 10.474], [6.035, 0.966, 12.002], [3.263, 0.778, 7.387], [5.799, 3.294, 8.862], [3.543, 4.859, 10.528], [3.914, 7.117, 8.433], [10.159, 9.804, 7.271], [5.086, 1.003, 10.73], [6.037, 6.415, 6.448], [4.265, 3.652, 8.414], [4.552, 8.411, 18.019], [5.791, 1.793, 9.497], [1.562, 3.837, 8.901], [3.413, 8.966, 10.522], [0.844, 1.93, 6.113], [7.196, 6.24, 7.606], [6.655, 10.052, 5.256], [10.175, 5.834, 5.127], [0.964, 1.69, 10.51], [10.446, 5.701, 9.729], [2.39, 1.992, 6.676], [10.226, 7.467, 11.777], [2.377, 0.997, 10.42], [7.415, 8.677, 5.65], [1.419, 2.839, 17.04], [9.588, 3.244, 9.729], [3.026, 0.958, 8.94], [9.21, 0.554, 7.782], [8.287, 7.394, 8.025], [9.852, 1.79, 10.382], [6.299, 2.237, 5.392], [8.869, 8.301, 5.005], [10.376, 7.603, 13.37], [10.222, 1.77, 7.313], [7.811, 3.42, 13.468], [1.463, -0.092, 16.922], [5.071, 5.478, 10.592], [7.6, 8.695, 7.292], [9.19, 0.646, 9.41], [2.43, 9.941, 6.917], [5.824, 6.854, 13.332], [2.339, 4.68, 14.841], [4.488, 3.161, 16.569], [8.834, 2.427, 18.116], [6.164, 8.302, 22.952], [6.48, 8.658, 17.536], [7.507, 0.044, 17.142], [2.666, 8.304, 22.953], [5.924, 1.784, 18.453], [1.97, 7.204, 18.707], [8.077, 0.87, 18.873], [0.735, 0.971, 13.849], [4.41, 5.899, 20.949], [2.977, 4.725, 19.308], [9.598, 0.362, 15.658], [4.409, 1.901, 22.525], [9.662, 5.863, 22.91], [0.912, 8.623, 21.14], [2.662, 3.049, 22.963], [9.646, -0.48, 19.161], [6.16, 0.608, 22.896], [3.634, 9.773, 13.904], [2.663, 9.738, 21.42], [0.904, 0.653, 20.94], [6.164, 9.739, 21.423], [4.408, 0.648, 20.94], [6.933, 7.093, 18.64], [9.664, 9.743, 21.426], [9.664, 8.306, 22.958], [4.056, 0.466, 16.913], [4.413, 8.621, 21.134], [7.913, 0.652, 20.944], [4.414, 7.155, 22.53], [5.807, 1.274, 16.41], [4.497, 3.511, 18.518], [0.91, 1.901, 22.53], [9.393, 1.714, 13.825], [6.157, 3.05, 22.953], [0.759, 8.987, 18.336], [9.579, 6.814, 16.417], [0.864, 9.913, 15.005], [7.915, 7.155, 22.531], [6.243, 4.514, 19.279], [6.16, 4.489, 21.429], [2.661, 4.49, 21.436], [3.851, 6.677, 18.913], [4.397, 5.632, 17.356], [0.913, 7.157, 22.535], [9.66, 0.61, 22.901], [9.613, 8.876, 14.074], [2.546, 9.733, 19.312], [5.557, 1.722, 14.415], [9.662, 4.493, 21.436], [7.916, 5.901, 20.948], [4.309, 0.074, 18.898], [7.974, 8.077, 16.24], [6.29, 9.854, 19.273], [7.913, 3.375, 21.143], [7.916, 8.624, 21.138], [5.388, 4.237, 14.168], [2.663, 5.862, 22.906], [3.302, 1.902, 18.877], [2.658, 0.608, 22.891], [0.912, 3.376, 21.148], [6.166, 5.859, 22.901], [5.557, 10.257, 13.504], [9.581, 4.826, 19.37], [4.408, 3.372, 21.138], [7.91, 1.903, 22.53], [9.66, 3.052, 22.962], [4.108, 4.963, 15.439], [7.14, 2.858, 15.852], [0.908, 5.904, 20.952], [8.24, 5.24, 17.09], [8.306, 5.26, 13.292], [6.068, 8.41, 13.001], [1.397, 8.068, 13.839], [9.842, 3.378, 15.179], [7.083, 6.276, 14.159], [0.491, 5.436, 16.969], [0.368, 8.348, 16.404], [3.218, 8.082, 13.375], [0.988, 4.042, 15.831], [7.806, 5.552, 18.936], [9.863, 7.312, 18.441], [6.086, 9.797, 15.521], [4.395, 6.795, 14.252], [7.782, 0.398, 13.911], [3.43, 7.792, 11.62], [0.574, 5.868, 18.873], [9.313, 1.727, 11.89], [8.212, 9.769, 15.269], [2.4, 1.445, 17.289], [8.713, 3.477, 16.674]]}, "run_times": ["melt and quench of 2 cells with the learned potential PET-MAD, 64 runs (165 atoms): 2,139 to 5,651 s each on 4 vCPUs (AMD EPYC, Intel Xeon).", "r²SCAN relaxation, 128 runs (165 atoms): 107 to 778 s each on 16 vCPUs (AMD EPYC, Intel Xeon).", "HSE06 single point, 4 runs (165 atoms): 545 to 797 s each on 16 vCPUs (AMD EPYC)."]}